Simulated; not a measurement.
{"material": "amorphous SiO₂/largely crystalline HfO₂ with an oxide layer of 75% Ca and 25% W", "family": "dipole layers between amorphous silica and largely crystalline hafnia", "design": {"dopant": "W", "codopant": "Ca", "share": 75}, "added_cations_1e14_per_cm2": {"Ca": 5.44, "W": 1.81}, "method": "Learned potentials made this structure. NEP89 quenched the two films, and PET-MAD relaxed them, and then, with every mass set to 25 u, melted the middle of the stack at 5000 K, held it at 3200 K for 4.5 ps, cooled it to 1400 K in 9 ps and then to 100 K, and relaxed it. r²SCAN at 500 eV (PAW, Γ point, dipole correction) then relaxed it for up to 12 steps, towards 0.12 eV/Å. Atoms tagged 0 stayed where the potentials put them, and those tagged 2 moved as one body. The undoped stacks' and crystalline oxides' values were calculated beforehand in the DFT code, with the same PAW files. A threshold shift is the vacuum step of a blank, which is the same stack with a layer of HfO₂, less this stack's.", "check_against_measurements": "This method missed its check: for six elements, differences between mean shifts were 0.32 V off, where 0.25 was allowed and predicting no change gives 0.44. That supports a large change's direction, and not its size. The other quantities are unchecked. No measured shift was compared for Ca. No measured shift was compared for W.", "limits": "There is no silicon channel, gate metal or fixed charge, and the layer was put at the interface by hand. The potentials have no explicit long-range electrostatics. PET-MAD's energies favour large dipoles more than r²SCAN's do, so it probably exaggerates differences between layers. The slab's free faces can set its gap. The melt's height is fixed by an assumed volume for each oxide, which the added thickness mostly repeats.", "note": "This is one small glass. Its step scatters from glass to glass by 0.6 to 1.2 V, depending on the layer, so only the mean of many is a prediction. A state's shares are as the DFT code divides it among the atoms, and another division would give other shares.", "zero_of_the_shifts": "The blank only adds HfO₂ to HfO₂, which should shift nothing, yet its vacuum step lies 0.26 ± 0.05 V from that of the stack with no layer, for an unknown cause. So the zero of these shifts is unsure by about that much, and those from the blank were mostly more negative than the measured ones.", "threshold_shift_of_all_cells_V": {"mean": -0.67, "standard_error": 0.084, "cells": 128, "mean_from_the_stack_with_no_layer": -0.406}, "r2SCAN": {"vacuum_step_hafnia_less_silica_eV": -1.24, "slab_gap_eV": 3.232, "highest_filled_state_shares": {"O": 0.94, "Si": 0.04, "Hf": 0.0, "W": 0.0, "Ca": 0.02}, "lowest_empty_state_shares": {"O": 0.39, "Si": 0.02, "Hf": 0.0, "W": 0.56, "Ca": 0.02}, "threshold_shift_V": -0.112, "largest_force_left_eV_per_angstrom": 0.071, "dopants": {"Ca": {"effective_coordination_number": 5.02, "oxygen_bond_angstrom": 2.374, "share_of_its_oxygens_on_Si": 0.29, "share_of_its_oxygens_on_Hf": 0.68}, "W": {"effective_coordination_number": 4.31, "oxygen_bond_angstrom": 1.823, "share_of_its_oxygens_on_Si": 0.33, "share_of_its_oxygens_on_Hf": 0.22}}, "Si_O_Si_bridges": 42, "oxygens_on_one_Si": 12, "O_O_bonds": 0}, "structure_from_the_learned_potentials": {"cell_angstrom": [10.5, 10.5, 29.0], "elements": "O O O O Si O O Si O Si O Si O O O O O Si Si O O Si Si Si O Si O O O Si O O O Si Si O O O Si O Si O O Si O Si O O Si O O O O O Si O O O O O O Si O Si Si O O O Si O O Si O O Hf O O O O O Hf O Hf Hf O O O Hf Hf O Hf Hf O O Hf Hf O O O O O O O O O Hf O O Hf Hf O O O O O O O Hf O O O Hf Hf Hf O Hf Hf O O O Hf O O O Hf O O O Hf O Hf O Hf O O W Ca O O O Ca Ca O O Ca Ca O O O W O Ca O O", "tags": "11101010110011101010101001111111010100000111000000000001100111001111000111221212221211212222211111112212122121221211212111211122221221122111212211111111111111111111", "positions_angstrom": [[2.532, 6.034, 11.725], [7.662, 7.766, 10.042], [10.007, 2.701, 12.318], [5.884, 2.443, 5.596], [0.883, 2.638, 13.206], [0.564, 1.267, 5.511], [7.158, 2.24, 12.047], [8.22, 1.629, 8.396], [9.105, 5.959, 9.045], [3.614, 5.474, 10.566], [4.979, 0.571, 7.361], [3.121, 4.092, 7.779], [8.898, 8.637, 12.065], [0.218, 9.242, 9.737], [0.908, 8.241, 11.973], [8.508, 2.124, 5.356], [1.083, 3.789, 14.298], [9.2, 8.319, 5.973], [1.438, 8.382, 9.069], [8.0, 7.351, 5.367], [5.74, 0.825, 10.043], [5.835, 0.018, 8.614], [7.391, 9.871, 16.285], [1.862, 1.843, 8.873], [3.276, 1.653, 5.727], [4.294, 7.932, 9.104], [8.527, 1.631, 9.967], [3.098, 4.961, 9.14], [10.273, 5.884, 11.514], [1.115, 6.757, 11.302], [9.783, 3.688, 10.095], [1.261, 6.899, 9.699], [7.012, 6.582, 7.644], [9.274, 5.14, 10.402], [3.934, 6.487, 6.266], [2.965, 8.805, 9.497], [9.583, 1.3, 7.593], [5.411, 6.386, 5.571], [4.66, 1.943, 6.546], [0.157, 7.94, 5.324], [6.974, 6.236, 6.043], [9.973, 0.318, 11.688], [3.172, 2.038, 9.864], [9.882, 2.116, 10.75], [1.915, 0.639, 7.782], [9.534, 1.0, 5.989], [1.792, 3.168, 7.911], [2.84, 7.321, 5.406], [8.152, 7.243, 8.604], [7.395, 0.229, 8.208], [2.162, 9.77, 5.521], [4.149, 7.168, 7.707], [7.429, 4.682, 5.725], [3.195, 5.057, 6.491], [1.643, 8.293, 5.904], [4.549, 1.694, 12.15], [4.542, 6.773, 10.247], [9.048, 9.944, 5.722], [7.467, 2.858, 7.638], [7.833, 5.358, 11.252], [4.224, 4.132, 11.261], [6.073, 1.185, 11.591], [4.41, 3.12, 7.635], [1.981, 0.748, 6.136], [3.489, 2.646, 11.341], [0.691, 1.638, 9.92], [5.494, 8.981, 8.928], [2.14, 2.734, 12.183], [7.337, 3.072, 6.03], [9.196, 7.953, 7.576], [1.437, 8.235, 7.5], [10.275, 9.298, 11.316], [8.897, 3.606, 15.056], [5.859, 0.882, 19.091], [2.143, 0.578, 23.248], [0.39, 6.977, 23.672], [4.93, 4.849, 14.568], [2.146, 9.825, 21.664], [7.28, 3.496, 19.938], [5.644, 9.832, 21.66], [9.142, 0.579, 23.246], [5.643, 7.305, 21.861], [7.888, 2.66, 16.415], [5.643, 0.582, 23.245], [4.424, 6.143, 18.425], [3.938, 2.741, 17.586], [5.643, 2.055, 21.855], [4.796, 3.353, 15.777], [7.394, 8.419, 22.144], [7.394, 4.537, 23.617], [5.643, 5.832, 23.249], [0.395, 3.164, 22.146], [3.894, 4.536, 23.621], [0.508, 3.233, 19.892], [1.962, 0.59, 15.377], [4.943, 0.527, 14.198], [1.06, 9.428, 15.912], [4.02, 8.653, 20.081], [10.458, 6.048, 15.822], [3.752, 3.266, 19.996], [0.393, 4.534, 23.617], [9.144, 7.3, 21.851], [7.131, 9.155, 17.718], [7.396, 6.979, 23.671], [2.92, 7.051, 15.802], [7.394, 3.169, 22.143], [2.143, 7.298, 21.858], [8.272, 0.753, 16.43], [3.892, 8.417, 22.148], [9.25, 4.32, 19.462], [7.394, 9.787, 23.619], [0.392, 9.784, 23.615], [8.068, 5.925, 18.766], [2.143, 2.048, 21.856], [10.413, 5.971, 19.64], [1.626, 4.47, 17.628], [3.891, 6.977, 23.676], [5.822, 9.472, 19.283], [9.144, 2.051, 21.857], [7.268, 8.198, 20.058], [2.179, 7.7, 18.203], [2.174, 9.341, 19.536], [3.893, 3.168, 22.146], [0.304, 4.079, 16.107], [5.59, 7.136, 16.081], [0.927, 7.634, 16.598], [2.143, 5.828, 23.25], [5.643, 4.583, 21.662], [3.892, 1.728, 23.672], [3.894, 9.786, 23.621], [2.057, 2.596, 18.472], [7.392, 1.729, 23.67], [9.141, 9.828, 21.661], [2.17, 0.591, 18.788], [5.455, 2.755, 19.06], [9.144, 4.577, 21.66], [0.393, 1.726, 23.675], [0.377, 8.62, 20.044], [9.195, 7.542, 19.341], [1.241, 2.078, 16.654], [9.143, 5.83, 23.244], [4.448, 9.038, 17.693], [0.394, 8.414, 22.143], [2.145, 4.576, 21.665], [0.802, 1.177, 13.938], [7.688, 7.159, 11.988], [2.101, 5.618, 19.588], [8.153, 9.004, 15.157], [6.339, 2.386, 14.93], [9.333, 3.528, 17.597], [7.413, 3.984, 13.301], [4.341, 6.818, 13.932], [8.078, 6.426, 13.578], [9.698, 7.971, 17.523], [8.518, 0.169, 13.477], [6.189, 5.953, 19.891], [3.635, 1.911, 14.974], [6.299, 3.557, 17.318], [6.248, 10.448, 12.666], [4.17, 7.361, 17.119], [5.944, 10.282, 15.668], [8.203, 6.928, 15.944], [3.394, 9.901, 14.398], [6.036, 7.524, 12.365]]}, "structure_after_r2SCAN": {"cell_angstrom": [10.5, 10.5, 29.0], "elements": "O O O O Si O O Si O Si O Si O O O O O Si Si O O Si Si Si O Si O O O Si O O O Si Si O O O Si O Si O O Si O Si O O Si O O O O O Si O O O O O O Si O Si Si O O O Si O O Si O O Hf O O O O O Hf O Hf Hf O O O Hf Hf O Hf Hf O O Hf Hf O O O O O O O O O Hf O O Hf Hf O O O O O O O Hf O O O Hf Hf Hf O Hf Hf O O O Hf O O O Hf O O O Hf O Hf O Hf O O W Ca O O O Ca Ca O O Ca Ca O O O W O Ca O O", "tags": "11101010110011101010101001111111010100000111000000000001100111001111000111221212221211212222211111112212122121221211212111211122221221122111212211111111111111111111", "positions_angstrom": [[2.531, 6.069, 11.7], [7.665, 7.867, 9.997], [9.954, 2.744, 12.291], [5.884, 2.443, 5.596], [0.859, 2.808, 13.132], [0.564, 1.267, 5.511], [6.896, 2.753, 11.66], [8.22, 1.629, 8.396], [9.106, 5.992, 9.061], [3.604, 5.489, 10.545], [4.979, 0.571, 7.361], [3.121, 4.092, 7.779], [8.924, 8.736, 12.029], [0.247, 9.278, 9.727], [0.918, 8.249, 11.969], [8.508, 2.124, 5.356], [1.01, 4.048, 14.124], [9.2, 8.319, 5.973], [1.442, 8.386, 9.065], [8.0, 7.351, 5.367], [5.722, 0.818, 10.032], [5.835, 0.018, 8.614], [7.464, 10.174, 16.189], [1.862, 1.843, 8.873], [3.276, 1.653, 5.727], [4.299, 7.933, 9.1], [8.535, 1.573, 9.977], [3.072, 4.981, 9.126], [10.27, 5.877, 11.526], [1.099, 6.762, 11.294], [9.645, 3.726, 10.086], [1.224, 6.909, 9.691], [7.012, 6.582, 7.644], [9.214, 5.195, 10.434], [3.934, 6.487, 6.266], [2.967, 8.79, 9.509], [9.583, 1.3, 7.593], [5.411, 6.386, 5.571], [4.66, 1.943, 6.546], [0.157, 7.94, 5.324], [6.974, 6.236, 6.043], [10.114, 0.361, 11.719], [3.171, 2.022, 9.849], [9.855, 2.175, 10.726], [1.915, 0.639, 7.782], [9.534, 1.0, 5.989], [1.792, 3.168, 7.911], [2.84, 7.321, 5.406], [8.152, 7.243, 8.604], [7.395, 0.229, 8.208], [2.162, 9.77, 5.521], [4.149, 7.168, 7.707], [7.429, 4.682, 5.725], [3.195, 5.057, 6.491], [1.643, 8.293, 5.904], [4.504, 1.713, 12.108], [4.559, 6.772, 10.241], [9.048, 9.944, 5.722], [7.467, 2.858, 7.638], [7.78, 5.541, 11.233], [4.217, 4.152, 11.225], [6.099, 1.414, 11.5], [4.41, 3.12, 7.635], [1.981, 0.748, 6.136], [3.468, 2.684, 11.301], [0.665, 1.729, 9.894], [5.492, 8.981, 8.911], [2.098, 2.855, 12.092], [7.337, 3.072, 6.03], [9.196, 7.953, 7.576], [1.437, 8.235, 7.5], [10.327, 9.348, 11.307], [8.806, 3.939, 14.893], [5.743, 1.325, 18.869], [1.994, 1.019, 23.037], [0.242, 7.418, 23.461], [4.967, 5.128, 14.313], [1.998, 10.266, 21.453], [7.148, 3.97, 19.732], [5.495, 10.273, 21.449], [8.994, 1.02, 23.035], [5.495, 7.746, 21.65], [7.849, 2.931, 16.214], [5.494, 1.023, 23.033], [4.309, 6.478, 18.29], [3.837, 3.236, 17.387], [5.494, 2.496, 21.643], [4.764, 3.687, 15.582], [7.246, 8.86, 21.933], [7.245, 4.977, 23.406], [5.494, 6.272, 23.038], [0.246, 3.605, 21.935], [3.746, 4.976, 23.41], [0.366, 3.661, 19.704], [2.013, 0.878, 15.388], [5.011, 0.812, 14.149], [0.974, 9.732, 15.68], [3.874, 9.125, 19.874], [10.42, 6.356, 15.592], [3.609, 3.634, 19.794], [0.245, 4.975, 23.406], [8.995, 7.741, 21.64], [7.282, 9.658, 17.717], [7.248, 7.42, 23.46], [2.881, 7.336, 15.636], [7.246, 3.61, 21.932], [1.995, 7.738, 21.647], [8.398, 1.04, 16.065], [3.744, 8.858, 21.937], [9.128, 4.763, 19.239], [7.245, 10.227, 23.408], [0.243, 10.225, 23.404], [7.954, 6.365, 18.455], [1.995, 2.488, 21.645], [10.252, 6.425, 19.447], [1.495, 4.876, 17.481], [3.743, 7.418, 23.465], [5.724, 9.913, 19.113], [8.996, 2.491, 21.645], [7.1, 8.559, 19.877], [2.128, 8.124, 17.991], [2.035, 9.765, 19.317], [3.744, 3.609, 21.935], [0.215, 4.39, 15.919], [5.544, 7.361, 15.964], [0.886, 7.938, 16.365], [1.994, 6.269, 23.038], [5.494, 5.024, 21.451], [3.744, 2.168, 23.461], [3.746, 10.227, 23.41], [1.972, 3.038, 18.314], [7.244, 2.17, 23.458], [8.992, 10.269, 21.45], [2.146, 0.965, 18.454], [5.348, 3.195, 18.853], [8.996, 5.018, 21.449], [0.245, 2.166, 23.464], [0.228, 9.061, 19.816], [9.047, 8.016, 19.083], [1.185, 2.482, 16.497], [8.994, 6.271, 23.032], [4.514, 9.343, 17.501], [0.246, 8.855, 21.932], [1.997, 5.017, 21.454], [0.843, 1.392, 13.935], [7.638, 7.357, 11.93], [1.945, 6.085, 19.411], [8.11, 9.167, 15.113], [6.289, 2.664, 14.761], [9.229, 3.871, 17.417], [7.165, 4.257, 13.176], [4.304, 7.124, 13.766], [7.967, 6.618, 13.526], [9.679, 8.287, 17.29], [8.826, 0.284, 13.614], [6.108, 6.371, 19.695], [3.64, 2.192, 14.857], [6.259, 3.866, 17.098], [6.497, 10.854, 12.693], [4.119, 7.678, 16.961], [6.0, 10.621, 15.664], [8.152, 7.068, 15.851], [3.474, 10.161, 14.474], [6.004, 7.846, 12.28]]}, "run_times": ["melt and quench of 2 cells with the learned potential PET-MAD, 64 runs (164 atoms): 2,000 to 4,723 s each on 4 vCPUs (AMD EPYC, Intel Xeon).", "r²SCAN relaxation, 128 runs (164 atoms): 108 to 701 s each on 16 vCPUs (AMD EPYC, Intel Xeon).", "HSE06 single point, 4 runs (164 atoms): 412 to 460 s each on 16 vCPUs (AMD EPYC)."]}